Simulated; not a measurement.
{"formula": "Zn2(PO4)(OH)", "space_group": "P-1", "property": "band gap", "method": {"name": "HSE06, without phonons or spin–orbit coupling, but for the values that name the coupling", "program": "dft"}, "notes": ["HSE06's band edges were sought on its k-mesh, at points where the ground state's bands lie at or near their edges, and where its own levels pointed to a narrower gap. So a place that symmetry doesn't fix is usually taken from those bands, and is only rough.", "Coordinates of k are in the reciprocal axes of the conventional cell."], "structure": {"cell": {"a": 5.539, "b": 5.688, "c": 6.482, "alpha": 77.25, "beta": 77.39, "gamma": 87.05}, "sites": [["Zn", "2i", 0.0276, 0.2371, 0.3101], ["Zn", "2i", 0.3863, 0.7486, 0.0075], ["H", "2i", 0.433, 0.4037, 0.3235], ["P", "2i", 0.1634, 0.2512, 0.7753], ["O", "2i", 0.031, 0.7479, 0.0128], ["O", "2i", 0.0577, 0.1134, 0.6341], ["O", "2i", 0.2246, 0.5098, 0.6499], ["O", "2i", 0.36, 0.3876, 0.2039], ["O", "2i", 0.3997, 0.1208, 0.834]], "relaxed_in": "r²SCAN", "starting_structure": "a measured one from the Crystallography Open Database"}, "values": {"band_gap_eV": 5.38, "gap_type": "indirect", "valence_top_at": "near k = (0.38, 0, −0.36)", "conduction_bottom_at": "Γ", "least_direct_gap_eV": 5.46, "least_direct_gap_at": "Γ", "band_gap_with_spin_orbit_eV": 5.38}, "ground_state": {"method": "r²SCAN", "program": "dft", "energy_above_hull_meV_per_atom": 0, "band_gap_eV": 4.01, "magnetic_order": "none"}, "notes_on_the_results": {"notes": ["Spin–orbit coupling doesn't change the gap in r²SCAN on this structure, and so is taken not to change HSE06's."], "on_the_method": {"known_error": "In our tests on crystals other than halides to which it gave 4 to 6 eV, HSE06 missed 14 measured band gaps by 0.4 eV on average, nearly always too narrow, and 28 edges of absorption by as much, either way."}}, "run_times": {"this_property": ["HSE06 single point with band energies (18 atoms, 36 k-points, bands at 7 k-points): 21 s on 16 vCPUs (AMD EPYC).", "r²SCAN+SOC single point with band energies (18 atoms, 48 k-points, with a search for the band edges over many further k-points): 12 s on 16 vCPUs (AMD EPYC).", "Together these used 8.8 vCPU-minutes.", "Of these, the runs added for a study of the band edges with spin–orbit coupling (methods run: r²SCAN+SOC) used 3.2 vCPU-minutes.", "A calculation may also rest on runs that weren't added for it."]}}